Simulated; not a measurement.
{"formula": "Mo2Co", "space_group": "I4/mcm", "property": "magnetic ground state among collinear orders", "method": {"name": "r²SCAN", "program": "dft", "known_error": "On metals of V to Ni other than oxides and halides in our tests, it told rightly whether a magnet has a net moment or is an antiferromagnet in 82 of 96, made strong magnets' net moments 14% too large on average, and gave moments to 13 of 22 that have no magnetic order. Its competing phases and elements may have used any of our builds. Put on one zero, their energies agreed within 0.13 meV per atom in nine of ten, but about one magnetic run in fifty ended in another state."}, "notes": ["The moments are spins alone, and a site's is that within a sphere whose radius is about 0.4 of its atom's shortest bond.", "r²SCAN puts the magnetic metals Cr, Fe and Co too low in energy beside many of their compounds, so one that has been made can seem unstable, most of all where that element is among its competing phases.", "Plain r²SCAN's moments in the antiferromagnetic metals that we tested were about right where the measured ones are large, but 1 to 2 μB too high where those are about 2 μB or less. Plain r²SCAN also gives moments, small or large, to many metals that have no magnetic order."], "caution": "Some of these results are doubtful; see the notes after them.", "structure": {"cell": {"a": 5.901, "c": 4.789}, "sites": [["Mo", "8h", 0.1567, 0.6567, 0], ["Co", "4a", 0, 0, 0.25]], "relaxed_in": "r²SCAN", "starting_structure": "a calculated one from the Alexandria database"}, "values": {"magnetic_order": "antiferromagnetic", "kind_of_order_is_decided_in_this_method": true, "net_moment_μB_per_formula_unit": 0.0, "site_moments_μB": {"Co": [0.77, -0.77]}, "list_of_orders": [{"order": "the ground state's order (spins opposed in all of the Co–Co pairs at 2.38 Å and none at 4.17 Å)", "energy_meV_per_magnetic_atom": -9.0}, {"order": "spins opposed in all of the Co–Co pairs at 2.38 Å and half at 4.17 Å (0.5 μB on Co)", "energy_meV_per_magnetic_atom": -1.8}, {"order": "spins opposed in all of the Co–Co pairs at 2.38 Å and all at 4.17 Å (0.4 μB on Co)", "energy_meV_per_magnetic_atom": -1.0}, {"order": "no moments", "energy_meV_per_magnetic_atom": 0}]}, "ground_state": {"method": "r²SCAN", "program": "dft", "energy_above_hull_meV_per_atom": 126}, "notes_on_the_results": {"notes": ["By their coarse meshes of k-points, the list's energies can be several meV off.", "Spins are opposed in all of the Co–Co pairs at 2.39 Å. The spins form alternating (001) layers, 2.4 Å apart. DFT often gives a metal weak moments that the real one lacks, so this one's may not be real.", "This is the lowest state found from nine collinear starts. The list's distances and energies, per Co, are from rougher runs with fewer k-points, on the structure relaxed from parallel spins. With the two compared states relaxed and with the full k-points, this state lies 11.7 meV per Co below the state without moments."]}}